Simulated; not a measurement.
{"material": "amorphous Mo₇₀Ni₃₀", "family": "amorphous metals", "design": {"base": "Mo", "second": "Ni", "second_percent": 30, "third": null, "third_percent": 0, "fourth": null, "fourth_percent": 0}, "nominal_atomic_percent": {"Mo": 70.0, "Ni": 30.0}, "method": "One cell of this glass, which learned potentials quenched from the melt and DFT then relaxed. One cell's values scatter about the glass's. So fast a quench leaves more disorder than a real glass has, and the composition may really crystallise or unmix. VASP then calculated the cells in r²SCAN at one k-point, without spin. A cell counts as relaxed if no force is over 0.15 eV/Å. For the moduli, our DFT code relaxed the atoms of this cell further, to a tolerance of 0.01 eV/Å, in r²SCAN at one k-point, at VASP's volume and with spin treated as in VASP. No atom moved by more than 0.02 Å. Our DFT code then relaxed the atoms again under each of six strains, at ±1%. A cell gives no moduli if an atom then moves by over 0.15 Å. One k-point is coarse for a metal, so a finer mesh could move the moduli either way. The moduli are Voigt's averages, an upper bound. Neighbours are counted within the mean of their solid-angle shells, and their means are over the atoms. The mean bond length averages each kind of bond's median. The formation energy is from the elements' crystals and molecules, whose runs had their own cutoff and k-meshes, with no correction.", "check_against_measurements": {"summary": "Against measurements on amorphous metals, this method's mean error, and its root-mean-square error in a change, were: density 3% high and 9% (31 cases); Young's modulus 9% low and 17% (58 cases, and 2 with no value). Over amorphous materials of all sorts, they were 1% high and 2% for 50 bond lengths, and 1% high and 13% for 53 coordination numbers. No formation energy or thermal conductivity was compared. Magnetisations were compared almost only for alloys rich in Fe, Co and Ni. The spins start parallel, so a dilute alloy can keep a moment here and really be no ferromagnet, as Co₄₅Y₅₅ did, with 0.12 T. Moduli for which DFT relaxed the atoms under strain, as here, weren't compared with measurements. In those that were, a learned potential proposed how the atoms shift, which relaxes them less fully, and so gives stiffer values. So this record's method is probably further below measured moduli, on average, than that comparison shows.", "properties": {"density": {"bar": "missed, with an error in a change of 9%, against a bar of 5.5% and 80% for predicting no change", "least_change_taken_as_resolved": "10%"}, "Young's modulus": {"bar": "unchecked", "least_change_taken_as_resolved": "22%"}}}, "atoms_in_the_cell": {"Mo": 70, "Ni": 30}, "density_g_per_cm3": 9.823, "youngs_modulus_gpa": 137.148, "mean_coordination": 12.56, "mean_bond_length_angstrom": 2.747, "formation_energy_ev_per_atom": 0.222, "bulk_modulus_gpa": 241.962, "shear_modulus_gpa": 48.789, "failures": [], "structure_from_the_learned_potential": {"cubic_cell_side_angstrom": 11.263, "positions_angstrom": {"Mo": [[5.392, 5.977, 0.683], [9.294, 2.107, 4.071], [11.06, 11.002, 2.143], [10.99, 6.83, 6.618], [7.048, 8.087, 5.26], [1.947, 0.225, 0.296], [3.705, 9.867, 4.124], [8.295, 0.013, 2.626], [5.089, 4.297, 4.891], [8.269, 6.82, 7.63], [11.099, 9.993, 10.904], [6.474, 10.649, 9.66], [3.042, 4.543, 0.256], [10.904, 0.87, 9.54], [8.972, 6.578, 4.996], [6.242, 7.516, 9.526], [4.042, 0.906, 9.242], [5.008, 8.18, 2.415], [5.74, 4.778, 8.063], [1.79, 3.178, 1.904], [4.405, 9.195, 8.53], [8.99, 10.53, 8.545], [9.701, 9.136, 3.791], [6.036, 3.885, 10.661], [6.748, 9.778, 0.869], [9.133, 1.352, 6.899], [9.081, 3.364, 10.771], [2.408, 8.802, 10.49], [0.615, 8.224, 1.695], [7.744, 11.043, 5.456], [2.078, 0.897, 5.145], [9.433, 6.504, 2.578], [7.954, 4.157, 3.723], [3.876, 2.023, 0.707], [9.887, 6.256, 0.233], [1.097, 9.391, 6.121], [6.54, 6.143, 3.27], [6.518, 1.782, 3.679], [11.216, 8.839, 8.577], [4.32, 2.368, 6.677], [3.397, 10.917, 6.866], [1.625, 2.326, 10.281], [9.322, 8.877, 1.168], [4.849, 0.166, 2.253], [3.889, 6.316, 9.742], [2.006, 7.144, 7.99], [6.386, 1.292, 0.23], [9.464, 9.201, 6.356], [3.339, 4.786, 7.275], [10.663, 3.176, 8.661], [2.201, 3.592, 4.82], [5.191, 7.045, 7.037], [1.12, 6.66, 10.626], [3.71, 5.199, 2.957], [0.766, 4.567, 6.924], [0.972, 5.674, 2.087], [8.113, 3.969, 8.319], [6.99, 2.663, 6.185], [1.927, 10.753, 8.915], [8.721, 8.353, 9.918], [11.029, 4.66, 4.28], [2.36, 6.149, 5.299], [8.769, 0.183, 0.039], [1.94, 2.169, 7.592], [9.428, 4.199, 6.212], [10.408, 5.838, 8.995], [5.652, 3.627, 2.016], [0.302, 7.498, 4.254], [10.665, 1.81, 0.906], [10.615, 0.057, 4.78]], "Ni": [[3.049, 7.054, 1.047], [8.164, 2.468, 1.686], [0.404, 2.073, 3.486], [6.092, 0.286, 7.337], [0.247, 4.234, 11.186], [2.619, 7.707, 3.306], [5.004, 0.566, 5.056], [3.935, 2.324, 3.484], [0.002, 2.339, 5.885], [4.596, 7.103, 4.617], [10.125, 3.991, 2.022], [4.345, 10.669, 11.164], [7.087, 9.111, 7.67], [3.313, 8.431, 6.173], [7.431, 7.258, 0.754], [1.299, 9.799, 3.67], [8.121, 1.567, 9.246], [1.714, 4.66, 9.225], [3.862, 3.384, 9.309], [7.56, 8.392, 2.839], [7.838, 4.875, 1.192], [2.926, 9.561, 1.669], [4.755, 8.39, 11.194], [0.166, 0.169, 7.154], [6.261, 10.125, 3.733], [5.387, 9.621, 6.013], [7.83, 5.734, 10.087], [7.044, 5.357, 5.931], [2.343, 0.61, 2.686], [5.987, 2.266, 8.713]]}}, "structure_relaxed_by_dft": {"cubic_cell_side_angstrom": 11.274, "positions_angstrom": {"Mo": [[5.384, 5.913, 0.732], [9.312, 2.163, 4.106], [11.072, 11.072, 1.964], [11.069, 6.83, 6.562], [7.025, 8.079, 5.297], [1.87, 0.113, 0.344], [3.647, 9.861, 4.24], [8.327, 0.063, 2.686], [5.099, 4.333, 4.832], [8.345, 6.803, 7.556], [11.081, 9.77, 10.686], [6.48, 10.677, 9.689], [3.085, 4.502, 0.247], [10.845, 0.801, 9.62], [9.043, 6.634, 4.921], [6.256, 7.397, 9.496], [4.038, 0.853, 9.351], [5.076, 8.215, 2.419], [5.755, 4.719, 8.072], [1.778, 3.257, 1.971], [4.435, 9.144, 8.628], [8.917, 10.557, 8.552], [9.874, 9.181, 3.725], [6.053, 3.847, 10.709], [6.692, 9.899, 1.009], [9.073, 1.374, 6.93], [9.09, 3.411, 10.763], [2.529, 8.891, 10.53], [0.623, 8.407, 1.604], [7.729, 11.075, 5.437], [1.945, 0.633, 5.318], [9.46, 6.649, 2.474], [8.035, 4.276, 3.715], [3.871, 1.976, 0.75], [9.919, 6.382, 0.113], [1.134, 9.393, 6.08], [6.53, 6.198, 3.27], [6.538, 1.81, 3.659], [11.146, 8.625, 8.456], [4.303, 2.333, 6.714], [3.579, 10.934, 7.026], [1.542, 2.252, 10.337], [9.228, 9.069, 1.013], [4.746, 0.143, 2.329], [3.87, 6.313, 9.74], [2.018, 7.012, 8.009], [6.375, 1.311, 0.303], [9.437, 9.27, 6.372], [3.374, 4.706, 7.312], [10.649, 3.133, 8.651], [2.284, 3.358, 4.989], [5.202, 7.011, 7.017], [1.218, 6.64, 10.552], [3.369, 5.229, 3.112], [0.816, 4.503, 6.898], [0.905, 5.831, 1.838], [8.126, 3.969, 8.233], [6.986, 2.7, 6.076], [1.813, 10.704, 8.768], [8.721, 8.273, 9.781], [11.206, 4.732, 4.2], [2.428, 6.236, 5.387], [8.809, 0.353, 0.056], [1.87, 2.034, 7.708], [9.531, 4.254, 6.144], [10.449, 5.727, 8.96], [5.634, 3.736, 2.117], [0.386, 7.462, 4.159], [10.723, 1.982, 1.04], [10.56, 0.055, 4.781]], "Ni": [[3.103, 7.064, 1.013], [8.158, 2.544, 1.683], [0.466, 2.085, 3.588], [6.202, 0.292, 7.373], [0.236, 4.269, 11.171], [2.637, 7.723, 3.253], [4.98, 0.582, 5.072], [3.957, 2.332, 3.456], [11.249, 2.294, 5.961], [4.598, 7.192, 4.603], [10.123, 4.11, 2.033], [4.376, 10.628, 11.246], [7.059, 9.07, 7.734], [3.357, 8.479, 6.291], [7.363, 7.365, 0.723], [1.261, 9.836, 3.615], [8.106, 1.628, 9.264], [1.686, 4.557, 9.227], [3.863, 3.316, 9.388], [7.663, 8.451, 2.896], [7.852, 4.95, 1.182], [2.959, 9.627, 1.767], [4.895, 8.356, 11.215], [11.214, 0.043, 7.21], [6.254, 10.163, 3.733], [5.428, 9.65, 6.029], [7.849, 5.707, 10.062], [7.057, 5.373, 5.915], [2.351, 0.614, 2.784], [5.976, 2.25, 8.708]]}}, "run_times": ["tight r²SCAN relaxation in our DFT code, 6 runs (100 atoms): 36 to 254 s each on 16 vCPUs (AMD EPYC, Intel Xeon).", "r²SCAN relaxations in our DFT code at a strain of each sign, 31 runs (100 atoms): 58 to 239 s each on 16 vCPUs (AMD EPYC, Intel Xeon)."]}